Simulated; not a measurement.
{"formula": "ZnCr2Se4", "space_group": "Fd-3m", "property": "the band gap in LAK, TASK, mTASK or HLE17, semilocal stand-ins for a hybrid", "method": {"name": "a meta-GGA made for gaps, starting from the crystal as relaxed in r²SCAN", "program": "VASP 6.6.1", "settings": {"functional": "mTASK"}, "run_in": "mTASK", "in_general": "Each meta-GGA is self-consistent on the ground state's structure and magnetic order, without spin–orbit coupling. Against measured gaps, our mean signed errors for s–p semiconductors and for insulators over 4.5 eV were: TASK +0.1 and −0.5 eV, mTASK +0.4 and +0.5, LAK −0.2 and −2.4, HLE17 −0.3 and −1.7, and r²SCAN −0.6 and −2.5. All were low for oxides with empty d shells, and TASK averaged −0.7 in oxides and fluorides. VASP gives the levels, and our own scripts find the band edges. Any check in GPAW calls Libxc through a wrapper of our own for LAK and HLE17, and makes some of its PAW files afresh."}, "values": {"band_gap_in_mTASK_in_eV": 0.69, "excess_of_the_least_direct_gap_over_the_band_gap_in_mTASK_in_eV": 0.38}, "structure": {"origin_choice": 2, "cell": {"a": 10.536}, "sites": [["Zn", "8a", 0.125, 0.125, 0.125], ["Cr", "16d", 0.5, 0.5, 0.5], ["Se", "32e", 0.2594, 0.2594, 0.2594]], "relaxed_in": "r²SCAN", "starting_structure": "a calculated one from the Materials Project"}, "notes_on_the_results": {"notes": ["Band gap in mTASK, by VASP, on the structure and in the magnetic order that r²SCAN gave: 0.69 eV, indirect, from Γ to a point near k = (0.86, 0, 0). Both edges belong to the majority spin. The least direct gap within one spin is 1.08 eV, at a point near k = (0.67, 0, 0). Here k is in the reciprocal axes of the conventional cell.", "Band gap in r²SCAN itself, by our DFT code in the ground state: 0.68 eV, from the top of the valence bands at Γ in the majority spin to the bottom of the conduction bands at Γ in the other.", "Moments within atomic spheres in mTASK: Cr 3.21 μB (r²SCAN has 2.92), Se 0.21 μB (r²SCAN has 0.09)."]}, "run_times": {"this_calculation": ["VASP, mTASK ground state and band-edge search, including its r²SCAN start (14 atoms, 4×4×4 k-mesh, spin-polarised): 36 min on 16 vCPUs (Intel Xeon)."]}}